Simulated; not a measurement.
{"formula": "Li3NiOF3", "space_group": "P4/mmm", "property": "magnetic ground state among collinear orders", "method": {"name": "r²SCAN+U (U = 2.4 eV on Ni)", "program": "dft", "known_error": "On oxides and halides with a U in our tests, it told rightly whether a magnet has a net moment or is an antiferromagnet in 158 of 184, missed measured ordered moments by 0.3 μB on average, and gave an order to 10 of 11 that really have none. Its competing phases and elements may have used any of our builds. Put on one zero, their energies agreed within 0.13 meV per atom in nine of ten, but about one magnetic run in fifty ended in another state."}, "notes": ["The moments are spins alone, and a site's is that within a sphere whose radius is about 0.4 of its atom's shortest bond.", "In our tests on five chlorides and bromides, the gap in r²SCAN with a U was up to 1.5 eV too narrow. We have tested no fluoride, whose gap may be several eV too narrow."], "caution": "Some of these results are doubtful; see the notes after them.", "values": {"magnetic_order": "antiferromagnetic", "kind_of_order_is_decided_in_this_method": true, "net_moment_μB_per_formula_unit": 0.0, "site_moments_μB": {"Ni": [1.67, -1.67]}, "list_of_orders": [{"order": "the ground state's order (spins opposed in half of the Ni–Ni pairs at 2.88 Å, all at 4.07 Å and all at 8.17 Å)", "energy_meV_per_magnetic_atom": -88}, {"order": "spins opposed in half of the Ni–Ni pairs at 2.88 Å, all at 4.07 Å and none at 8.17 Å", "energy_meV_per_magnetic_atom": -88}, {"order": "spins opposed in 1/4 of the Ni–Ni pairs at 2.88 Å, half at 4.07 Å and none at 8.17 Å", "energy_meV_per_magnetic_atom": -49}, {"order": "spins opposed in half of the Ni–Ni pairs at 2.88 Å, half at 4.07 Å and none at 8.17 Å", "energy_meV_per_magnetic_atom": -47}, {"order": "parallel spins", "energy_meV_per_magnetic_atom": 0}]}, "structure": {"cell": {"a": 2.872, "c": 8.172}, "sites": [["Li", "1a", 0, 0, 0], ["Li", "2h", 0.5, 0.5, 0.2479], ["Ni", "1b", 0, 0, 0.5], ["O", "1d", 0.5, 0.5, 0.5], ["F", "1c", 0.5, 0.5, 0], ["F", "2g", 0, 0, 0.2397]], "relaxed_in": "r²SCAN+U (U = 2.4 eV on Ni)", "starting_structure": "a calculated one from the Materials Project"}, "ground_state": {"method": "r²SCAN+U", "program": "dft", "energy_above_hull_meV_per_atom": 55}, "notes_on_the_results": {"notes": ["By their coarse meshes of k-points, the list's energies can be several meV off.", "Learned potentials relaxed some other structures of this formula and put them higher, and DFT didn't calculate them, so one may still be lower.", "Spins are opposed in half of the Ni–Ni pairs at 2.87 Å and in all at 4.06 Å. The spins form alternating (101) layers, 2.7 Å apart. The pairs that O bridges at over 140° are Ni–O–Ni at 4.06 Å (180°), all opposed.", "This is the lowest state found from nine collinear starts. The list's distances and energies, per Ni, are from rougher runs with fewer k-points, on the structure relaxed from parallel spins. With the two compared states relaxed and with the full k-points, this state lies 89 meV per Ni below parallel spins. The list leaves out further states, from 0.0 up."]}}